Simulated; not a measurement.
{"subject": "A step of wet etching: the Y–O bond of Y(OH)F(H₂O)–OY(OH)₂(H₂O), attacked in water by H₂O₂, keeping its O–O bond, with 3 further water molecules", "context": "The cluster is a free molecule that stands for one site of Y₂O₃, with no lattice to hold it. A metal starts with at most four neighbours here, fewer than it has in many solids, and so may react far more easily than its film. Its levels include its uptake of water, which is taken to be fast, so they aren't like for like with a nonmetal's. It can take up only the case's own few waters, which it shares with any second metal, so it may still have too few. The etchant is met in peroxide baths. Clusters and etchants are crossed systematically, so this needn't be a workable etch, and one step's rate isn't a film's etch rate.", "cluster_smiles": "[OH][Y]([OH])(<-[OH2])[O:2][Y:1]([OH])(<-[OH2])[F]", "etchant_smiles": "[OH:3]O", "numbered_atoms": "1 is the centre, 2 leaves it, and 3 or an atom like it attacks. Protons on N, O, S and halogens are free to move, so the names are of the starting forms.", "total_charge": 0, "method": {"search": "A learned potential (OrbMol-v2), with a correction for the solvent that we fitted to DFT, searched at random for the complexes, intermediates and saddles, with protons passing directly or by way of the other molecules. It kept only paths on which the named etchant breaks the named bond, though a water may bind the centre too, and which leave the cluster's other bonds whole. So an attack by another of the molecules, on another bond or on a capping group may be faster. It also left out structures with a further bridge to a metal, which can be much lower. Most of that search ran on a quicker network that we taught to copy the potential, which then refined the lowest. A second search tried more of the waters on each metal, and other ways of sharing them and their protons, at the minima and saddles of the likelier paths, and a third did so again at those that then seemed to decide the barrier. DFT converged those that seemed clearly lower, and ωB97M-V chose among them. B3LYP-D4 binds each of a metal's ligands about 10 kJ/mol more weakly than ωB97M-V. That, and its liking for H₃O⁺, were then allowed for in choosing those forms, the paths and the side wells. All structures are closed shells, so no path by way of radicals, or of the solid's own electrons and holes, was searched.", "structures_and_vibrations": "B3LYP-D4 in PySCF, in a C-PCM continuum of water with SMD's radii (but at least 2 Å for metals), then converged the lowest candidates, followed each saddle downhill to both its ends by relaxations in short steps, and gave the vibrations, by differences of its forces. Its basis is def2-SVP on H to F, and def2-TZVP on heavier atoms without the main groups' f functions, with diffuse functions on N, chalcogens and halogens. Every structure, vibration and energy here is from DFT or beyond. ", "energies": "Final energies are single points by PySCF, in the def2-TZVPD basis with density fitting, in SMD's continuum of water at 25 °C, with SMD18's radii for Br and I and at least 2 Å for each metal. Elements past Kr have def2's scalar-relativistic core potentials, and there is no other relativity, no spin–orbit coupling and no counterpoise correction. The second continuum is C-PCM, with 1.2 times the van der Waals radii (1.32 Å for H, and at least 2.4 Å for metals) and no surface tensions. The values in a vacuum are on the same structures. There most ions with two or more negative charges don't bind their last electrons, which only the basis holds in. CCSD(T) is a composite estimate of its basis limit in a vacuum, with ωB97M-V's solvation energy added: Hartree–Fock in quadruple zeta, MP2's correlation extrapolated from triple and quadruple zeta (both by PySCF), and Psi4's DLPNO-CCSD(T) less its local MP2 in triple zeta, with its normal cut-offs, but for a tight one on pairs and looser ones on triples. The bases are jun-cc-pV(n+d)Z for H, B to F and Al to Cl, cc-pwCVnZ for the d block, and aug-cc-pwCVnZ less its highest diffuse shell for the heavier p block, with core potentials from Cu on. The d block's outer cores and the heavier p block's d shells are correlated, and other cores are frozen. On 14 small reactions of ours, the local approximation was 0.014 eV (0.6% of their mean size) from canonical CCSD(T) on average, and at most 0.04 eV (3%), and bound every complex a little too weakly.", "charges_and_bond_orders": "Charges, Wiberg's bond orders (both in intrinsic atomic orbitals) and frontier levels are ωB97M-V's in SMD. Atoms are numbered by their lines in that point's own structure, and angles are in degrees.", "free_energies": "A free energy adds to each method's energy the zero-point and thermal terms of a rigid rotor and harmonic oscillator, with Grimme's free-rotor entropy for soft modes, at 1 mol/L. Each state is the lowest arrangement that was found for it, with no symmetry number or entropy of conformers, so values are for one bond. Changes of conformer and of hydrogen bonds, the moves of protons away from an intermediate's centre or within the reactants' and products' complexes, and a metal's uptake of water are all taken to be fast.", "barriers_and_rates": "The barrier is the largest rise in free energy along the path, from the separate reactants, their complex, or any intermediate that is reached before that rise's top. B3LYP-D4, with estimated thermal terms, judges which minima off the path are so reached. But where such a minimum seemed deep enough to raise the barrier, and its way in lay within about 30 kJ/mol of that top, ωB97M-V at 25 °C settles it for all methods. Every method's barrier is along the path that is lowest by ωB97M-V, which needn't be its own lowest. Rates are Eyring's, with no tunnelling or recrossing. The continuum is that of pure water at 25 °C at every temperature, which is a rough stand-in for a hot or concentrated bath, and its own entropy is counted in the energy. Bringing molecules together costs a gas's entropy here, so a barrier from the separate reactants probably grows too fast with temperature, by roughly 15 kJ/mol in 100 K, and these rates give no reliable activation energy."}, "known_errors": "These calculations missed their check against measurements, in every method. On 31 measured rates of molecules in water, ωB97M-V's barriers are 13 kJ/mol (17%) off on average, which is over a hundredfold in rate. It orders 49 of 53 clearly different pairs of molecules' rates rightly, but its differences are about as far off as the measured ones are large. Against 19 etch rates of Si, Ge and their compounds, each taken as one site's barrier, it's 27 kJ/mol (30%) off, and orders only 16 of 21 clear pairs rightly, so it doesn't predict selectivities. Its 22 activation energies are 30 kJ/mol (51%) too low on average. No molecule tested an oxidation, fluoride's attack on Si, or any bond of Si or Ge but Si–O, and nothing tested HfO₂, ZrO₂, a low-k film or any III–V compound but AlN. For metals, ωB97M-V's barriers are 15 kJ/mol (29%) too low on average for eight exchanges on dissolved Al and Ga. Against nine etch rates of metals' oxides they are 44 (54%) too low, and order only 8 of 14 clear pairs rightly. In our own tests, three new searches in place of the one, with an earlier and less thorough way of following them up, moved 102 barriers by 4 kJ/mol (6%) on average, 13 of them by over 10, and by at most 26. Converging and vibrating the structures again in a triple-zeta basis on every atom moved 21 smaller cases' barriers by 1.2 kJ/mol (1.4%) on average, and by at most 4. The forces leave out the grid's response. Adding it, on a finer grid, moved 34 structures' free energies by 0.3 kJ/mol on average (0.4% of a typical barrier), and by at most 3.", "separate_reactants": {"about": "The zero of every level is the cluster alone at 1 mol/L, and the etchant together with its waters at 1 mol/L, each in the continuum. The cluster's form has OH(Y) and OH(Y)(Y) in place of the named form's O(Y)(Y) and OH₂(Y), since none was found that is clearly lower by ωB97M-V. Its metal has taken up no more water there, so the other levels include any that it then binds.", "cluster": {"centre": "Y6", "centre's_charge": 1.62, "centre's_neighbours": [{"atoms": "Y6–O5", "group": "OH(Y), which leaves", "length_ang": 2.242, "bond_order": 0.48, "charge": -0.84, "hydrogen_bonds_accepted": 0}, {"atoms": "Y6–O7", "group": "OH", "length_ang": 2.193, "bond_order": 0.57, "charge": -0.89, "hydrogen_bonds_accepted": 1, "angle_from_the_leaving_atom": 101}, {"atoms": "Y6–O8", "group": "OH", "length_ang": 2.134, "bond_order": 0.74, "charge": -0.95, "hydrogen_bonds_accepted": 0, "angle_from_the_leaving_atom": 110}, {"atoms": "Y6–F9", "group": "F", "length_ang": 2.104, "bond_order": 0.61, "charge": -0.65, "hydrogen_bonds_accepted": 0, "angle_from_the_leaving_atom": 111}], "highest_filled_eV": -10.507, "lowest_empty_eV": 0.458}, "etchant_with_its_waters": {"molecules": "H₂O₂ + 3 H₂O", "highest_filled_eV": -10.452}}, "mechanism": "binding first: the metal takes a new group, beside its waters or in place of one, and the bond breaks afterwards", "lowest_path_found": [{"point": "the reactants' complex", "molecules": "Y₂H₁₃O₉F + H₂O₂", "free_energy_at_25_C_kJ_per_mol": {"ωB97M-V": -85.0, "PBE0-D3(BJ)": -73.1, "r²SCAN-D4": -91.2, "LC-ωPBE-D3(BJ)": -79.2, "ωB97M-V in C-PCM": -133.2}, "energy_without_thermal_terms_by_ωB97M-V_kJ_per_mol": -155.4, "centre": "Y6", "centre's_charge": 1.54, "centre's_neighbours": [{"atoms": "Y6–O5", "group": "OH(Y), which leaves", "length_ang": 2.253, "bond_order": 0.47, "charge": -0.84, "hydrogen_bonds_accepted": 0}, {"atoms": "Y6–O7", "group": "OH", "length_ang": 2.232, "bond_order": 0.54, "charge": -0.9, "hydrogen_bonds_accepted": 1, "angle_from_the_leaving_atom": 86}, {"atoms": "Y6–O8", "group": "OH", "length_ang": 2.217, "bond_order": 0.5, "charge": -0.86, "hydrogen_bonds_accepted": 2, "angle_from_the_leaving_atom": 104}, {"atoms": "Y6–F9", "group": "F", "length_ang": 2.115, "bond_order": 0.62, "charge": -0.64, "hydrogen_bonds_accepted": 0, "angle_from_the_leaving_atom": 133}, {"atoms": "Y6–O14", "group": "OH₂", "length_ang": 2.392, "bond_order": 0.33, "charge": -0.74, "hydrogen_bonds_accepted": 0, "angle_from_the_leaving_atom": 79}], "imaginary_modes_counted_as_real_per_cm": ["82i", "25i"]}, {"point": "saddle 1", "what": "Between the two ends of its descents, Y6–O11 forms and H16 moves from O11 to O3.", "unstable_mode_per_cm": "83i", "that_mode_mostly_changes": ["Y6–O11"], "free_energy_at_25_C_kJ_per_mol": {"ωB97M-V": -68.8, "PBE0-D3(BJ)": -52.6, "r²SCAN-D4": -74.9, "LC-ωPBE-D3(BJ)": -60.7, "ωB97M-V in C-PCM": -115.2}, "energy_without_thermal_terms_by_ωB97M-V_kJ_per_mol": -142.4, "centre": "Y6", "centre's_charge": 1.56, "centre's_neighbours": [{"atoms": "Y6–O5", "group": "OH(Y), which leaves", "length_ang": 2.238, "bond_order": 0.48, "charge": -0.84, "hydrogen_bonds_accepted": 0}, {"atoms": "Y6–O7", "group": "OH", "length_ang": 2.203, "bond_order": 0.53, "charge": -0.87, "hydrogen_bonds_accepted": 2, "angle_from_the_leaving_atom": 112}, {"atoms": "Y6–F9", "group": "F", "length_ang": 2.104, "bond_order": 0.63, "charge": -0.63, "hydrogen_bonds_accepted": 0, "angle_from_the_leaving_atom": 129}, {"atoms": "Y6–O11", "group": "OH(O)", "length_ang": 3.025, "bond_order": 0.1, "charge": -0.45, "hydrogen_bonds_accepted": 1, "angle_from_the_leaving_atom": 72}, {"atoms": "Y6–O13", "group": "OH₂", "length_ang": 2.409, "bond_order": 0.3, "charge": -0.71, "hydrogen_bonds_accepted": 0, "angle_from_the_leaving_atom": 87}, {"atoms": "Y6–O14", "group": "OH₂", "length_ang": 2.334, "bond_order": 0.38, "charge": -0.75, "hydrogen_bonds_accepted": 0, "angle_from_the_leaving_atom": 80}], "other_changing_bonds": [{"atoms": "O3–H16", "length_ang": 1.458, "bond_order": 0.23}, {"atoms": "O11–H16", "length_ang": 1.055, "bond_order": 0.6}]}, {"point": "intermediate 1", "what": "an intermediate with the bond whole, and a new group other than water on the metal", "molecules": "Y₂H₁₅O₁₁F", "free_energy_at_25_C_kJ_per_mol": {"ωB97M-V": -105.0, "PBE0-D3(BJ)": -79.0, "r²SCAN-D4": -110.2, "LC-ωPBE-D3(BJ)": -90.7, "ωB97M-V in C-PCM": -163.2}, "energy_without_thermal_terms_by_ωB97M-V_kJ_per_mol": -172.3, "centre": "Y6", "centre's_charge": 1.43, "centre's_neighbours": [{"atoms": "Y6–O5", "group": "OH(Y), which leaves", "length_ang": 2.253, "bond_order": 0.48, "charge": -0.83, "hydrogen_bonds_accepted": 0}, {"atoms": "Y6–O8", "group": "OH₂", "length_ang": 2.409, "bond_order": 0.29, "charge": -0.76, "hydrogen_bonds_accepted": 0, "angle_from_the_leaving_atom": 81}, {"atoms": "Y6–F9", "group": "F", "length_ang": 2.128, "bond_order": 0.59, "charge": -0.65, "hydrogen_bonds_accepted": 0, "angle_from_the_leaving_atom": 104}, {"atoms": "Y6–O10", "group": "O(O)", "length_ang": 2.257, "bond_order": 0.42, "charge": -0.56, "hydrogen_bonds_accepted": 1, "angle_from_the_leaving_atom": 101}, {"atoms": "Y6–O11", "group": "OH(O)", "length_ang": 2.375, "bond_order": 0.29, "charge": -0.45, "hydrogen_bonds_accepted": 0, "angle_from_the_leaving_atom": 86}, {"atoms": "Y6–O13", "group": "OH₂", "length_ang": 2.44, "bond_order": 0.29, "charge": -0.7, "hydrogen_bonds_accepted": 0, "angle_from_the_leaving_atom": 161}, {"atoms": "Y6–O14", "group": "OH₂", "length_ang": 2.451, "bond_order": 0.28, "charge": -0.7, "hydrogen_bonds_accepted": 0, "angle_from_the_leaving_atom": 91}], "imaginary_modes_counted_as_real_per_cm": ["34i"]}, {"point": "saddle 2", "what": "Between the two ends of its descents, Y6–O5 breaks.", "unstable_mode_per_cm": "62i", "that_mode_mostly_changes": ["O5–Y6"], "free_energy_at_25_C_kJ_per_mol": {"ωB97M-V": -60.9, "PBE0-D3(BJ)": -47.8, "r²SCAN-D4": -76.7, "LC-ωPBE-D3(BJ)": -52.6, "ωB97M-V in C-PCM": -105.7}, "energy_without_thermal_terms_by_ωB97M-V_kJ_per_mol": -134.6, "centre": "Y6", "centre's_charge": 1.45, "centre's_neighbours": [{"atoms": "Y6–O5", "group": "OH(Y), which leaves", "length_ang": 3.194, "bond_order": 0.07, "charge": -0.85, "hydrogen_bonds_accepted": 1}, {"atoms": "Y6–O8", "group": "OH", "length_ang": 2.248, "bond_order": 0.51, "charge": -0.9, "hydrogen_bonds_accepted": 1, "angle_from_the_leaving_atom": 107}, {"atoms": "Y6–F9", "group": "F", "length_ang": 2.109, "bond_order": 0.63, "charge": -0.64, "hydrogen_bonds_accepted": 0, "angle_from_the_leaving_atom": 157}, {"atoms": "Y6–O10", "group": "O(O)", "length_ang": 2.266, "bond_order": 0.41, "charge": -0.54, "hydrogen_bonds_accepted": 1, "angle_from_the_leaving_atom": 65}, {"atoms": "Y6–O11", "group": "OH(O)", "length_ang": 2.42, "bond_order": 0.24, "charge": -0.46, "hydrogen_bonds_accepted": 0, "angle_from_the_leaving_atom": 51}, {"atoms": "Y6–O13", "group": "OH₂", "length_ang": 2.488, "bond_order": 0.26, "charge": -0.71, "hydrogen_bonds_accepted": 0, "angle_from_the_leaving_atom": 84}, {"atoms": "Y6–O14", "group": "OH", "length_ang": 2.235, "bond_order": 0.51, "charge": -0.9, "hydrogen_bonds_accepted": 1, "angle_from_the_leaving_atom": 72}]}, {"point": "the products' complex", "molecules": "YH₈O₆F + YH₇O₅", "free_energy_at_25_C_kJ_per_mol": {"ωB97M-V": -74.5, "PBE0-D3(BJ)": -64.3, "r²SCAN-D4": -91.5, "LC-ωPBE-D3(BJ)": -66.9, "ωB97M-V in C-PCM": -121.0}, "energy_without_thermal_terms_by_ωB97M-V_kJ_per_mol": -142.3, "centre": "Y6", "centre's_charge": 1.4, "centre's_neighbours": [{"atoms": "Y6–O5", "group": "OH(Y), which leaves", "length_ang": 4.235, "bond_order": 0, "charge": -0.91, "hydrogen_bonds_accepted": 1}, {"atoms": "Y6–O7", "group": "OH₂", "length_ang": 2.355, "bond_order": 0.35, "charge": -0.74, "hydrogen_bonds_accepted": 0}, {"atoms": "Y6–O8", "group": "OH₂", "length_ang": 2.477, "bond_order": 0.26, "charge": -0.7, "hydrogen_bonds_accepted": 0}, {"atoms": "Y6–F9", "group": "F", "length_ang": 2.127, "bond_order": 0.59, "charge": -0.66, "hydrogen_bonds_accepted": 0}, {"atoms": "Y6–O10", "group": "O(O)", "length_ang": 2.243, "bond_order": 0.45, "charge": -0.57, "hydrogen_bonds_accepted": 1}, {"atoms": "Y6–O11", "group": "O(O)", "length_ang": 2.23, "bond_order": 0.46, "charge": -0.55, "hydrogen_bonds_accepted": 1}, {"atoms": "Y6–O13", "group": "OH₂", "length_ang": 2.438, "bond_order": 0.28, "charge": -0.7, "hydrogen_bonds_accepted": 0}, {"atoms": "Y6–O14", "group": "OH₂", "length_ang": 2.394, "bond_order": 0.31, "charge": -0.76, "hydrogen_bonds_accepted": 0}]}], "barrier": {"at_25_C_kJ_per_mol": {"ωB97M-V": 44.1, "PBE0-D3(BJ)": 31.1, "r²SCAN-D4": 33.5, "LC-ωPBE-D3(BJ)": 38.1, "ωB97M-V in C-PCM": 57.5}, "range_over_the_methods_kJ_per_mol": 26.4, "that_range_as_percent_of_ωB97M-V's_barrier": 60, "by_ωB97M-V_it_runs": "from intermediate 1 to saddle 2", "its_parts_by_ωB97M-V_kJ_per_mol": {"energy_in_a_vacuum": 64.3, "the_continuum": -26.6, "zero_point_energy": 0.2, "thermal_enthalpy": -5.7, "minus_T_times_entropy": 11.8}, "the_same_rise_by_the_structures'_B3LYP-D4_kJ_per_mol": 34.4}, "rates": [{"celsius": 25, "barrier_by_ωB97M-V_kJ_per_mol": 44.1, "log10_of_the_rate_per_second_with_1_mol_per_L_of_etchant": {"ωB97M-V": 5.1, "PBE0-D3(BJ)": 7.3, "r²SCAN-D4": 6.9, "LC-ωPBE-D3(BJ)": 6.1, "ωB97M-V in C-PCM": 2.7}}, {"celsius": 80, "barrier_by_ωB97M-V_kJ_per_mol": 46.0, "log10_of_the_rate_per_second_with_1_mol_per_L_of_etchant": {"ωB97M-V": 6.1, "PBE0-D3(BJ)": 8.0, "r²SCAN-D4": 7.6, "LC-ωPBE-D3(BJ)": 7.0, "ωB97M-V in C-PCM": 4.1}}], "another_path": {"mechanism": "binding first: the metal takes a new group, beside its waters or in place of one, and the bond breaks afterwards", "points": ["the reactants' complex", "saddle 1", "intermediate 1", {"point": "saddle 3", "what": "Between the two ends of its descents, Y6–O10 goes from 2.35 to 2.25 Å and H22 moves from O10 to O1.", "unstable_mode_per_cm": "614i", "that_mode_mostly_changes": ["O1–H22", "O10–H22"], "free_energy_at_25_C_kJ_per_mol": {"ωB97M-V": -103.1, "PBE0-D3(BJ)": -79.7, "r²SCAN-D4": -112.9, "LC-ωPBE-D3(BJ)": -90.8, "ωB97M-V in C-PCM": -161.6}, "energy_without_thermal_terms_by_ωB97M-V_kJ_per_mol": -164.8, "note": "By ωB97M-V, with the thermal terms, it lies under a neighbouring minimum, and so is no barrier from that side.", "centre": "Y6", "centre's_charge": 1.41, "centre's_neighbours": [{"atoms": "Y6–O5", "group": "OH(Y), which leaves", "length_ang": 2.258, "bond_order": 0.47, "charge": -0.83, "hydrogen_bonds_accepted": 0}, {"atoms": "Y6–O8", "group": "OH₂", "length_ang": 2.425, "bond_order": 0.28, "charge": -0.76, "hydrogen_bonds_accepted": 0, "angle_from_the_leaving_atom": 79}, {"atoms": "Y6–F9", "group": "F", "length_ang": 2.135, "bond_order": 0.58, "charge": -0.66, "hydrogen_bonds_accepted": 0, "angle_from_the_leaving_atom": 101}, {"atoms": "Y6–O10", "group": "OH(O)", "length_ang": 2.312, "bond_order": 0.33, "charge": -0.5, "hydrogen_bonds_accepted": 0, "angle_from_the_leaving_atom": 100}, {"atoms": "Y6–O11", "group": "O(O)", "length_ang": 2.265, "bond_order": 0.42, "charge": -0.57, "hydrogen_bonds_accepted": 1, "angle_from_the_leaving_atom": 89}, {"atoms": "Y6–O13", "group": "OH₂", "length_ang": 2.438, "bond_order": 0.29, "charge": -0.7, "hydrogen_bonds_accepted": 0, "angle_from_the_leaving_atom": 163}, {"atoms": "Y6–O14", "group": "OH₂", "length_ang": 2.457, "bond_order": 0.28, "charge": -0.7, "hydrogen_bonds_accepted": 0, "angle_from_the_leaving_atom": 92}], "other_changing_bonds": [{"atoms": "O1–H22", "length_ang": 1.252, "bond_order": 0.38}, {"atoms": "O10–H22", "length_ang": 1.176, "bond_order": 0.45}]}, {"point": "intermediate 2", "what": "an intermediate with the bond whole, and a new group other than water on the metal", "molecules": "Y₂H₁₅O₁₁F", "free_energy_at_25_C_kJ_per_mol": {"ωB97M-V": -100.5, "PBE0-D3(BJ)": -76.3, "r²SCAN-D4": -108.6, "LC-ωPBE-D3(BJ)": -86.6, "ωB97M-V in C-PCM": -155.5}, "energy_without_thermal_terms_by_ωB97M-V_kJ_per_mol": -168.8, "centre": "Y6", "centre's_charge": 1.39, "centre's_neighbours": [{"atoms": "Y6–O5", "group": "OH(Y), which leaves", "length_ang": 2.273, "bond_order": 0.46, "charge": -0.83, "hydrogen_bonds_accepted": 0}, {"atoms": "Y6–O8", "group": "OH₂", "length_ang": 2.44, "bond_order": 0.27, "charge": -0.76, "hydrogen_bonds_accepted": 0, "angle_from_the_leaving_atom": 81}, {"atoms": "Y6–F9", "group": "F", "length_ang": 2.142, "bond_order": 0.57, "charge": -0.66, "hydrogen_bonds_accepted": 0, "angle_from_the_leaving_atom": 107}, {"atoms": "Y6–O10", "group": "O(O)", "length_ang": 2.25, "bond_order": 0.42, "charge": -0.59, "hydrogen_bonds_accepted": 1, "angle_from_the_leaving_atom": 103}, {"atoms": "Y6–O11", "group": "O(O)", "length_ang": 2.255, "bond_order": 0.43, "charge": -0.57, "hydrogen_bonds_accepted": 1, "angle_from_the_leaving_atom": 87}, {"atoms": "Y6–O13", "group": "OH₂", "length_ang": 2.45, "bond_order": 0.27, "charge": -0.7, "hydrogen_bonds_accepted": 0, "angle_from_the_leaving_atom": 157}, {"atoms": "Y6–O14", "group": "OH₂", "length_ang": 2.48, "bond_order": 0.26, "charge": -0.7, "hydrogen_bonds_accepted": 0, "angle_from_the_leaving_atom": 84}]}, {"point": "saddle 4", "what": "Between the two ends of its descents, Y6–O5 breaks.", "unstable_mode_per_cm": "116i", "that_mode_mostly_changes": ["O5–Y6"], "free_energy_at_25_C_kJ_per_mol": {"ωB97M-V": -54.4, "PBE0-D3(BJ)": -42.7, "r²SCAN-D4": -73.9, "LC-ωPBE-D3(BJ)": -46.5, "ωB97M-V in C-PCM": -91.7}, "energy_without_thermal_terms_by_ωB97M-V_kJ_per_mol": -130.6, "centre": "Y6", "centre's_charge": 1.45, "centre's_neighbours": [{"atoms": "Y6–O5", "group": "OH(Y), which leaves", "length_ang": 3.236, "bond_order": 0.07, "charge": -0.88, "hydrogen_bonds_accepted": 1}, {"atoms": "Y6–O8", "group": "OH", "length_ang": 2.26, "bond_order": 0.49, "charge": -0.91, "hydrogen_bonds_accepted": 1, "angle_from_the_leaving_atom": 89}, {"atoms": "Y6–F9", "group": "F", "length_ang": 2.105, "bond_order": 0.64, "charge": -0.64, "hydrogen_bonds_accepted": 0, "angle_from_the_leaving_atom": 158}, {"atoms": "Y6–O10", "group": "O(O)", "length_ang": 2.248, "bond_order": 0.43, "charge": -0.57, "hydrogen_bonds_accepted": 1, "angle_from_the_leaving_atom": 99}, {"atoms": "Y6–O11", "group": "O(O)", "length_ang": 2.238, "bond_order": 0.43, "charge": -0.58, "hydrogen_bonds_accepted": 1, "angle_from_the_leaving_atom": 81}, {"atoms": "Y6–O13", "group": "OH₂", "length_ang": 2.426, "bond_order": 0.28, "charge": -0.77, "hydrogen_bonds_accepted": 0, "angle_from_the_leaving_atom": 50}, {"atoms": "Y6–O14", "group": "OH₂", "length_ang": 2.452, "bond_order": 0.28, "charge": -0.7, "hydrogen_bonds_accepted": 0, "angle_from_the_leaving_atom": 72}]}, "the products' complex"], "barrier_at_25_C_kJ_per_mol": {"ωB97M-V": 50.6, "PBE0-D3(BJ)": 36.3, "r²SCAN-D4": 36.3, "LC-ωPBE-D3(BJ)": 44.2, "ωB97M-V in C-PCM": 71.5}}, "other_minima": [{"point": "intermediate 3", "what": "an intermediate with the bond whole, and a new group other than water on the metal", "molecules": "Y₂H₁₅O₁₁F", "free_energy_at_25_C_kJ_per_mol": {"ωB97M-V": -82.3, "PBE0-D3(BJ)": -59.8, "r²SCAN-D4": -87.3, "LC-ωPBE-D3(BJ)": -70.3, "ωB97M-V in C-PCM": -139.2}, "energy_without_thermal_terms_by_ωB97M-V_kJ_per_mol": -157.8, "centre": "Y6", "centre's_charge": 1.45, "centre's_neighbours": [{"atoms": "Y6–O5", "group": "OH(Y), which leaves", "length_ang": 2.282, "bond_order": 0.44, "charge": -0.84, "hydrogen_bonds_accepted": 0}, {"atoms": "Y6–O7", "group": "OH", "length_ang": 2.243, "bond_order": 0.52, "charge": -0.93, "hydrogen_bonds_accepted": 1, "angle_from_the_leaving_atom": 144}, {"atoms": "Y6–F9", "group": "F", "length_ang": 2.114, "bond_order": 0.62, "charge": -0.64, "hydrogen_bonds_accepted": 0, "angle_from_the_leaving_atom": 110}, {"atoms": "Y6–O11", "group": "OH(O)", "length_ang": 2.555, "bond_order": 0.22, "charge": -0.43, "hydrogen_bonds_accepted": 0, "angle_from_the_leaving_atom": 78}, {"atoms": "Y6–O13", "group": "OH₂", "length_ang": 2.443, "bond_order": 0.29, "charge": -0.7, "hydrogen_bonds_accepted": 0, "angle_from_the_leaving_atom": 89}, {"atoms": "Y6–O14", "group": "OH", "length_ang": 2.255, "bond_order": 0.49, "charge": -0.87, "hydrogen_bonds_accepted": 2, "angle_from_the_leaving_atom": 83}]}], "ways_into_side_wells": [{"from": "intermediate 1", "to": "intermediate 3", "point": "saddle 5", "what": "Between the two ends of its descents, H23 moves from O3 to O11.", "unstable_mode_per_cm": "400i", "that_mode_mostly_changes": ["O3–H23", "O11–H23"], "free_energy_at_25_C_kJ_per_mol": {"ωB97M-V": -84.7, "PBE0-D3(BJ)": -66.2, "r²SCAN-D4": -94.0, "LC-ωPBE-D3(BJ)": -76.2, "ωB97M-V in C-PCM": -141.2}, "energy_without_thermal_terms_by_ωB97M-V_kJ_per_mol": -148.8, "note": "By ωB97M-V, with the thermal terms, it lies under a neighbouring minimum, and so is no barrier from that side.", "centre": "Y6", "centre's_charge": 1.42, "centre's_neighbours": [{"atoms": "Y6–O5", "group": "OH(Y), which leaves", "length_ang": 2.263, "bond_order": 0.47, "charge": -0.82, "hydrogen_bonds_accepted": 0}, {"atoms": "Y6–O7", "group": "OH", "length_ang": 2.244, "bond_order": 0.51, "charge": -0.9, "hydrogen_bonds_accepted": 1, "angle_from_the_leaving_atom": 88}, {"atoms": "Y6–O8", "group": "OH", "length_ang": 2.266, "bond_order": 0.49, "charge": -0.93, "hydrogen_bonds_accepted": 1, "angle_from_the_leaving_atom": 90}, {"atoms": "Y6–F9", "group": "F", "length_ang": 2.126, "bond_order": 0.6, "charge": -0.65, "hydrogen_bonds_accepted": 0, "angle_from_the_leaving_atom": 101}, {"atoms": "Y6–O11", "group": "OH(O)", "length_ang": 2.467, "bond_order": 0.27, "charge": -0.47, "hydrogen_bonds_accepted": 0, "angle_from_the_leaving_atom": 90}, {"atoms": "Y6–O13", "group": "OH₂", "length_ang": 2.447, "bond_order": 0.28, "charge": -0.7, "hydrogen_bonds_accepted": 0, "angle_from_the_leaving_atom": 172}], "other_changing_bonds": [{"atoms": "O3–H23", "length_ang": 1.269, "bond_order": 0.36}, {"atoms": "O11–H23", "length_ang": 1.155, "bond_order": 0.47}]}], "net_reaction": {"about": "That bond's reaction with the neutral reagent, between separate molecules in the continuum with no explicit water, each at 1 mol/L but for water, which is pure. The form of [OH][Y]([OH])(<-[OH2])[O][Y]([OH])(<-[OH2])[F] that is used has OH(Y) and OH(Y)(Y) in place of the named form's O(Y)(Y) and OH₂(Y), since none was found that is clearly lower by ωB97M-V. Against eight measured equilibria, ωB97M-V's net reactions are 28 kJ/mol (109%) too favourable for the four in which HF replaces a borate's OH, and 6 (47%) off on average for the rest.", "smiles": "OO + [OH][Y]([OH])(<-[OH2])[O][Y]([OH])(<-[OH2])[F] >> O[O][Y]([OH])(<-[OH2])[F] + [OH][Y]([OH])([OH])<-[OH2]", "free_energy_at_25_C_kJ_per_mol": {"ωB97M-V": 24.6, "PBE0-D3(BJ)": 32.5, "r²SCAN-D4": 24.4, "LC-ωPBE-D3(BJ)": 32.1, "CCSD(T)": 21.1, "ωB97M-V in C-PCM": 30.2}, "energy_without_thermal_terms_by_ωB97M-V_kJ_per_mol": 36.3}, "other_saddles_or_held_points": {"about": "These are the structures' own B3LYP-D4 energies, with no thermal terms, above the reactants' complex. None is on the paths above.", "list": [{"between": ["intermediate 2", "an intermediate with the bond whole, and a new group other than water on the metal"], "is_a_saddle": true, "energy_kJ_per_mol": 3.0, "changing_bonds_ang": ["O–H 1.27", "O–H 1.16"]}, {"between": ["intermediate 1", "an intermediate with the bond whole, and a new group other than water on the metal"], "is_a_saddle": true, "energy_kJ_per_mol": 26.5, "changing_bonds_ang": ["O–H 1.04", "O–H 1.19", "O–H 1.23", "O–H 1.51"]}, {"between": ["the reactants' complex", "intermediate 3"], "is_a_saddle": true, "energy_kJ_per_mol": 27.6, "changing_bonds_ang": ["Y–O 3.16"]}, {"between": ["the products' complex", "an intermediate with the bond whole, and a new group other than water on the metal"], "is_a_saddle": true, "energy_kJ_per_mol": 29.9, "changing_bonds_ang": ["O–Y 3.11"]}]}, "starts_in_the_search": 7919, "series": ["M(OH)F(H₂O)–OM(OH)₂(H₂O), in which what changes is the element M", "Y(OH)F(H₂O)–OY(OH)₂(H₂O) with each etchant"], "structures_ang": {"the separate cluster": ["O 0.998 -3.219 0.296", "Y 0.105 -1.608 -0.771", "O -1.056 -2.201 -2.450", "O 1.674 0.009 -1.302", "O -1.166 -0.348 0.561", "Y -0.791 1.825 0.968", "O 1.219 2.051 0.122", "O -0.811 2.196 3.070", "F -2.149 3.045 -0.077", "H 1.009 -4.166 0.102", "H -1.150 -3.060 -2.882", "H 1.545 0.882 -0.743", "H 1.807 0.273 -2.225", "H 1.986 2.335 0.639", "H -1.369 2.773 3.607", "H -1.850 -0.788 1.087"], "the reactants' complex": ["O 0.201 -0.850 2.784", "Y -0.669 -1.388 0.811", "O 1.574 -1.007 0.020", "O -2.502 -2.366 1.237", "O -1.397 0.750 0.611", "Y 0.072 2.430 0.295", "O -1.055 2.844 -1.586", "O 1.799 1.472 -0.712", "F 0.180 4.415 1.015", "O 0.976 0.971 -3.165", "O -0.440 0.786 -2.932", "O -0.945 -1.476 -1.592", "O 0.323 -3.615 0.734", "O 0.757 1.624 2.440", "H -0.314 -0.978 3.593", "H 1.843 -1.561 -0.727", "H 2.698 1.826 -0.675", "H -3.117 -3.100 1.332", "H -0.967 3.675 -2.072", "H -0.728 1.661 -2.443", "H -0.113 -4.338 1.211", "H 1.342 1.142 -2.237", "H 1.733 -0.048 -0.273", "H -0.747 -0.630 -2.088", "H -1.806 -1.779 -1.919", "H 1.273 -3.730 0.891", "H -2.194 0.843 0.069", "H 0.564 0.629 2.635", "H 1.660 1.799 2.743"], "saddle 1": ["O 0.994 -0.991 1.363", "Y -0.837 -1.534 -0.175", "O 0.933 -1.510 -1.595", "O -2.289 -2.608 -1.321", "O -1.325 0.599 -0.889", "Y -0.249 2.274 0.135", "O 1.570 1.588 1.171", "O -1.988 -0.967 1.701", "F -0.911 4.229 0.548", "O 2.963 0.901 -0.930", "O 1.727 0.872 -1.676", "O -0.222 -3.709 0.761", "O 0.311 3.104 -2.056", "O -1.577 1.496 1.889", "H 1.945 2.002 1.961", "H 1.426 -0.140 -1.660", "H -2.941 -1.136 1.693", "H -2.597 -3.458 -1.653", "H 1.251 -0.018 1.360", "H -1.778 0.457 1.859", "H 1.018 2.461 -2.287", "H 1.809 -1.470 1.151", "H 0.827 -1.855 -2.492", "H 0.178 -3.739 1.645", "H -0.898 -4.405 0.758", "H 0.682 3.991 -2.176", "H -1.319 0.673 -1.854", "H 2.614 1.181 -0.028", "H -1.316 1.712 2.796"], "intermediate 1": ["O -0.977 -0.952 -1.847", "Y -1.846 -0.585 0.428", "O -2.268 1.395 -0.606", "O -3.148 -0.740 2.142", "O -0.198 0.648 1.437", "Y 1.586 1.194 0.174", "O -3.697 -1.648 -0.762", "O 1.781 -1.206 0.119", "F 2.107 3.154 0.819", "O 0.701 1.064 -1.899", "O 0.014 2.218 -1.283", "O -0.451 -2.345 0.663", "O 3.696 0.995 -1.036", "O 3.124 0.661 2.006", "H -0.314 -0.193 -1.940", "H -4.605 -1.553 -0.434", "H 2.130 -1.597 -0.695", "H -4.041 -1.068 2.307", "H -3.755 -1.571 -1.727", "H 3.743 1.412 -1.911", "H 4.517 1.246 -0.584", "H -0.455 -1.765 -1.922", "H -0.958 1.874 -1.047", "H 0.909 -1.714 0.337", "H -0.408 -2.759 1.536", "H -2.876 1.396 -1.358", "H -0.547 1.404 1.932", "H 3.155 1.264 2.766", "H 3.081 -0.232 2.384"], "saddle 2": ["O -1.872 -0.102 -1.965", "Y -1.728 0.030 0.403", "O -3.571 1.125 0.613", "O -2.934 -1.503 1.883", "O -0.417 1.741 -0.115", "Y 2.168 0.061 -0.949", "O -0.309 0.073 2.286", "O 1.574 -2.107 -0.906", "F 3.986 -0.358 -1.933", "O 0.596 0.269 -2.568", "O 0.913 1.672 -2.246", "O -0.806 -2.105 -0.054", "O 3.405 2.138 -0.362", "O 2.000 0.013 1.279", "H -0.912 0.055 -2.289", "H 0.677 0.025 1.934", "H 0.176 -2.141 -0.414", "H -2.441 -2.172 2.385", "H -0.416 -0.655 2.916", "H 2.997 2.682 0.331", "H 3.598 2.754 -1.086", "H -2.416 0.580 -2.386", "H 0.294 1.851 -1.430", "H 1.607 -2.590 -1.744", "H -0.865 -2.768 0.648", "H -4.430 0.785 0.894", "H -3.553 -1.106 2.516", "H 2.637 -0.502 1.794", "H 0.039 2.253 0.566"], "the products' complex": ["O -2.149 -0.959 -0.964", "Y -1.786 -1.344 1.347", "O -2.757 0.824 1.285", "O -3.255 -2.549 2.329", "O -0.385 -0.424 2.794", "Y 0.964 1.368 -0.799", "O 1.269 1.032 1.512", "O 3.423 1.074 -0.790", "F 1.613 3.377 -1.064", "O -1.151 1.303 -1.543", "O -1.100 1.973 -0.212", "O -0.133 -2.594 0.564", "O 1.416 0.996 -3.166", "O 1.258 -1.007 -0.886", "H -1.761 -1.622 -1.555", "H 2.158 0.773 1.797", "H 3.785 0.262 -0.402", "H -3.302 -3.499 2.495", "H 0.802 1.406 -3.796", "H 2.305 1.209 -3.493", "H 0.604 0.451 2.056", "H -1.743 -0.042 -1.249", "H -2.108 1.349 0.651", "H 0.432 -3.064 1.194", "H 3.976 1.794 -0.449", "H -3.639 0.888 0.889", "H -0.753 0.084 3.531", "H 1.295 -1.395 -1.772", "H 0.721 -1.666 -0.304"], "saddle 3": ["O -1.813 0.401 -1.238", "Y -1.636 -0.862 0.718", "O -1.853 1.424 1.501", "O -2.225 -2.071 2.410", "O 0.472 -0.390 1.455", "Y 1.739 0.929 0.131", "O -4.024 -0.974 0.252", "O 1.417 -0.992 -1.313", "F 2.817 2.058 1.588", "O 0.100 1.895 -1.183", "O 0.105 2.497 0.173", "O -0.697 -2.335 -0.667", "O 3.145 1.742 -1.688", "O 3.716 -0.481 0.504", "H -1.763 -0.102 -2.062", "H -4.457 -0.315 -0.313", "H 0.593 -1.563 -1.095", "H -3.014 -2.487 2.777", "H -4.660 -1.187 0.952", "H 2.742 1.887 -2.558", "H 3.995 1.308 -1.861", "H -0.837 1.187 -1.229", "H -1.117 1.912 0.985", "H -0.449 -3.202 -0.315", "H 1.369 -0.804 -2.262", "H -2.681 1.874 1.277", "H 0.497 -0.112 2.383", "H 4.544 -0.105 0.842", "H 3.975 -1.134 -0.165"], "intermediate 2": ["O -1.810 0.433 -1.293", "Y -1.685 -0.697 0.843", "O -1.975 1.642 1.277", "O -2.272 -1.741 2.623", "O 0.427 -0.159 1.509", "Y 1.680 1.025 0.028", "O -4.036 -0.902 0.222", "O 1.267 -0.965 -1.323", "F 2.995 2.260 1.182", "O 0.142 2.061 -1.246", "O 0.080 2.610 0.142", "O -0.823 -2.264 -0.480", "O 3.154 1.388 -1.895", "O 3.467 -0.582 0.641", "H -1.688 -0.160 -2.048", "H -4.564 -1.645 0.554", "H 0.459 -1.519 -1.033", "H -3.033 -2.183 3.017", "H -4.298 -0.785 -0.705", "H 4.113 1.341 -1.749", "H 3.010 2.207 -2.396", "H -1.020 1.108 -1.330", "H -1.927 1.889 2.213", "H -0.580 -3.120 -0.100", "H 1.184 -0.843 -2.280", "H -1.148 2.088 0.818", "H 0.902 -0.918 1.877", "H 4.341 -0.245 0.893", "H 3.637 -1.323 0.038"], "saddle 4": ["O -1.622 -1.496 -1.214", "Y -1.150 -0.906 1.016", "O -2.380 0.940 0.181", "O -2.949 -1.761 1.849", "O 0.264 0.762 1.411", "Y 1.113 1.092 -1.694", "O -0.306 -1.586 3.199", "O 1.741 -1.078 -1.721", "F 2.176 1.830 -3.354", "O -0.815 0.425 -2.639", "O -1.043 1.669 -1.847", "O 0.747 -2.140 0.351", "O 2.512 0.933 0.281", "O 1.157 3.321 -0.672", "H -1.188 -2.297 -1.542", "H -3.268 -1.801 2.760", "H 1.418 -1.595 -2.473", "H 0.642 -1.486 3.381", "H -0.545 -2.467 3.530", "H 1.686 0.839 0.894", "H 2.989 0.091 0.337", "H -1.306 -0.714 -1.839", "H -1.874 1.273 -0.668", "H 1.190 -1.733 -0.507", "H 1.452 -2.244 1.007", "H -3.287 0.747 -0.097", "H -0.059 1.651 1.613", "H 0.693 4.034 -1.140", "H 2.010 3.698 -0.403"], "intermediate 3": ["O 0.660 -0.877 1.513", "Y -1.070 -1.586 -0.080", "O 0.658 -1.866 -1.461", "O -2.677 -2.594 -1.014", "O -1.237 0.474 -1.015", "Y 0.186 2.100 -0.278", "O 2.231 2.470 0.563", "O -2.287 -0.460 1.688", "F -0.772 3.984 -0.311", "O 2.767 0.098 -0.123", "O 1.808 0.349 -1.189", "O -0.733 -3.548 1.293", "O 0.608 2.697 -2.609", "O -0.574 1.479 1.752", "H 0.328 0.017 1.810", "H 1.266 -2.614 -1.385", "H -3.184 -0.186 1.446", "H -3.374 -3.188 -1.306", "H 2.335 2.756 1.481", "H -1.746 0.394 1.808", "H 1.376 2.309 -3.058", "H 1.498 -0.676 1.040", "H 1.365 -0.600 -1.324", "H 0.073 -3.663 1.819", "H -0.990 -4.436 0.997", "H 0.564 3.619 -2.908", "H -1.338 0.454 -1.978", "H 2.739 1.036 0.304", "H -0.478 2.054 2.524"], "saddle 5": ["O -0.308 -1.710 2.010", "Y -1.288 -1.401 -0.159", "O 0.937 -1.673 -0.632", "O -3.223 -2.069 0.489", "O -1.438 0.765 0.471", "Y 0.307 2.160 0.103", "O 0.328 1.473 -2.033", "O 0.786 2.159 2.319", "F -0.691 4.030 -0.056", "O 1.871 -0.071 1.863", "O 1.871 0.283 0.447", "O -1.320 -0.428 -2.308", "O 2.388 3.392 -0.263", "O -1.272 -3.578 -1.256", "H -0.849 -1.472 2.778", "H 1.408 -2.474 -0.367", "H 1.353 2.838 2.709", "H -3.652 -2.923 0.623", "H 1.130 1.299 -2.543", "H 1.491 0.813 2.245", "H 2.417 4.033 -0.992", "H 0.508 -1.139 2.058", "H 1.477 -0.673 -0.067", "H 3.203 2.871 -0.346", "H -0.650 0.375 -2.266", "H -2.162 -0.069 -2.626", "H -1.875 0.902 1.324", "H -0.636 -3.744 -1.969", "H -2.109 -3.969 -1.553"]}, "run_times": ["search by a learned potential (OrbMol-v2) plus a model of solvation (29 atoms): 749 s on 32 vCPUs (Intel Xeon).", "convergence of saddles, with the descents to their ends, by B3LYP-D4 in C-PCM water, in PySCF, 15 runs (29 atoms): 562 to 1,904 s each on 16 vCPUs (AMD EPYC, Intel Xeon).", "relaxation of the lowest candidates by B3LYP-D4 in C-PCM water, in PySCF, 15 runs (29 atoms): 142 to 1,057 s each on 16 vCPUs (AMD EPYC, Intel Xeon).", "search by a learned potential (OrbMol-v2) plus a model of solvation, 7 runs (13 to 29 atoms): 84 to 3,101 s each on 16 vCPUs (AMD EPYC, Intel Xeon).", "vibrations by B3LYP-D4 in C-PCM water, in PySCF, 11 runs (29 atoms): 958 to 1,476 s each on 32 vCPUs (AMD EPYC, Intel Xeon).", "def2-TZVPD single points in PySCF, in four functionals in SMD water, and in ωB97M-V also in C-PCM and a vacuum, 23 runs (29 atoms): 908 to 2,316 s each on 8 vCPUs (AMD EPYC, Intel Xeon).", "relaxation of the lowest candidates by B3LYP-D4 in C-PCM water, in PySCF, 2 runs (16 atoms): 291 to 478 s each on 8 vCPUs (AMD EPYC).", "vibrations by B3LYP-D4 in C-PCM water, in PySCF, 2 runs (16 atoms): 281 to 327 s each on 16 vCPUs (AMD EPYC, Intel Xeon).", "def2-TZVPD single points in PySCF, in four functionals in SMD water, and in ωB97M-V also in C-PCM and a vacuum, 6 runs (4 to 16 atoms): 22 to 558 s each on 4 vCPUs (AMD EPYC, Intel Xeon).", "relaxation of the lowest candidates by B3LYP-D4 in C-PCM water, in PySCF, 4 runs (4 to 13 atoms): 19 to 298 s each on 4 vCPUs (AMD EPYC).", "vibrations by B3LYP-D4 in C-PCM water, in PySCF, 4 runs (4 to 13 atoms): 13 to 251 s each on 4 vCPUs (AMD EPYC, Intel Xeon).", "search by a learned potential (OrbMol-v2) plus a model of solvation, 3 runs (4 to 10 atoms): 60 to 288 s each on 4 vCPUs (AMD EPYC, Intel Xeon)."]}